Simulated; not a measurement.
{"step": "Al(C2H5)3* → Al(C2H5)2* + C2H5*", "covered_by": "Cl*, 8 in the cell, or 6.9 a nm²", "face": "Al₃Sc(111)", "about": "Part of a network of reactions for the thermal atomic layer deposition of Al3Sc on itself. The slab was cut from the crystal at rev-vdW-DF2's lattice (a = 4.094 Å), and is 7.3 Å thick, with its lowest 50% of atoms held and Al and Sc outermost. In rev-vdW-DF2 it had the lowest surface energy of 9 endings of 5 low-index faces that aren't polar, each in its smallest cell, at chemical potentials midway between those of the film's equilibria with its two neighbouring solids. In rev-vdW-DF2's tests of this slab with Cl, CO and an adatom, a finer k-mesh than the energies' moved an energy of adsorption by up to 0.03 eV (2.3%), a wider cell (where the site was the same) by 0.04 eV (2.8%), and more held layers by 0.11 eV (7.6%), where the percentages are of those energies' mean size.", "method": "Plane-wave PAW DFT in our DFT code. rev-vdW-DF2 made the structures and vibrations, from starts that learned potentials proposed, and r²SCAN+rVV10, optB88-vdW and RPBE are single points on those structures. optB88-vdW is close kin to rev-vdW-DF2, so their agreement shows little. RPBE has no dispersion, so it binds large fragments too weakly, to the slab and to each other. A star marks what is adsorbed. Energies are electronic, with no zero-point energy unless they say so. PET-MAD ran with D3 dispersion. The slab is Al48Sc16, with its lowest 32 atoms held, in a cell of 1.16 nm² by 27.5 Å, with a dipole correction. Its k-mesh is 2×2 shifted for structures and 3×3 shifted for energies, which are extrapolated from a Gaussian smearing of 0.2 eV. Each energy had a search for lower electronic states. rev-vdW-DF2's also tested for a magnet, and the other methods have spin only where it found one. In a bond or a structure the slab's atoms are marked (s) and the layer's (l), and z is from the slab's highest atom under the layer alone. Atoms count as bonded within 1.22 times the sum of their covalent radii plus 0.1 Å, and hollows of different stacking aren't told apart. Wavenumbers are with the slab held still, so by the reduced mass the stretch of a bond to one of its atoms is too low, by up to about half where that atom is much the lighter. The layer is held still too, so the stretch of a heavy atom's bond to one of its light atoms can be several times too low. The layer's copies are spectators, and whatever the equation names is added to them. Every structure has that same count, which stay whole on the slab but are arranged anew, and its energy is taken against the layer alone, as its own search arranged it, which needn't be the lowest way. What is added can squeeze the spectators into the rest of a small cell, which can cost more than on a wide face at this coverage. Only a metal atom that is added, bare or in a complex, may bond to spectators, and not if one of its ligands is their like. Any other bond to one counts as another species, and so as another step. Whether such a layer would form, or last at a process's temperature, isn't tested here. Each reactant and product is at its lowest found, in a cell of its own with the whole layer. But Al(C2H5)3* was sought by landing the free molecule, so a lower form may lie behind a barrier. A path may pass through such a form, and the values still count from the given one.", "the_layer_alone_in_rev-vdW-DF2": {"copies_by_their_bonds": {"Cl to 1 Al and 1 Sc": 4, "Cl to 2 Al and 1 Sc": 4}}, "search": "The learned potential PET-MAD began 18 scans and 40 guesses with the bonds half made, tried tops in 80 further arrangements of the spectators, and refined the lowest. DFT tried 3 of its lowest paths, and a lower one may exist. Moves between sites, of the spectators too, are taken to be faster than the step.", "known_errors": ["Against 15 barriers of small molecules on Ru, Rh, Ir and NiAl, derived from measurements (three are those of functionals that match molecular beams, one of them RPBE), the mean absolute error was 0.41 eV (46% of the mean size) in rev-vdW-DF2, 0.50 (55%) in r²SCAN+rVV10, 0.35 (39%) in optB88-vdW and 0.16 (18%) in RPBE. On average rev-vdW-DF2 put the 7 from the gas 0.56 eV (77%) too low, the 5 splittings on the surface 0.29 eV (31%) too low and the 3 recombinations 0.28 eV (22%) too high. In rev-vdW-DF2, 29 differences between them of over 0.2 eV (0.87 on average) were 58% off, and 86% had the right sign. So rev-vdW-DF2 missed our pass mark (0.2 eV and 25%, with differences under 50% off and 85% right in sign). RPBE met it. Trends between faces are barely tested. No measured case had a halogen, a precursor or a large ligand, or was on Mo or a silicide.", "In all 26 whole reactions that were checked against tabulated enthalpies (of metal halides, carbonyls and RuO₄), all four methods put the way from the gaseous precursor to the film too far uphill, by a mean 1.6 to 1.9 eV a molecule (47% to 57% of the mean size). Their spread doesn't show this error, and how it's shared among the steps is unknown.", "That check is of clean faces. Among spectators only two values were checked, water's binding among O on Ru and CO's barrier to burning among O on Rh (with 0.44 of a layer, against the measured 0.5), and the mean absolute error was 0.18 eV (20% of the mean size) in rev-vdW-DF2, 0.33 (37%) in r²SCAN+rVV10, 0.18 (21%) in optB88-vdW and 0.27 (30%) in RPBE. These are too few for a pass.", "A lower arrangement may exist. A fragment that is no step's reactant has seldom had such a start.", "Of 161 random states and tops on covered faces, a search twice as long from another seed found one lower by over 0.1 eV for 29 (18%), by 1.12 eV at most, and only a higher one for 25. It found one for 1 of the 2 that had none.", "In 14 random cases with no spin in the narrower cells, VASP's r²SCAN+rVV10 gave the saddles' heights over their two ends within 0.008 eV of this program's on average (1.0% of their mean size), and 0.04 eV at worst."], "outcome": "The top is a saddle that was converged on DFT's forces, with a negative curvature along its mode. DFT relaxations from its two sides gave the structures before and after it. Those could stop at 0.05 eV/Å, so either may be a shelf and no true minimum.", "top_above_the_reactants_eV": {"covered": {"rev-vdW-DF2": 0.38, "r²SCAN+rVV10": 0.24, "optB88-vdW": 0.46, "RPBE": 1.5, "range": "1.26 eV, 195% of their mean size (0.22 eV without RPBE)"}, "clean": {"rev-vdW-DF2": 0.18, "r²SCAN+rVV10": 0.13, "optB88-vdW": 0.21, "RPBE": 0.24}}, "top_above_the_free_molecule_eV": {"covered": {"rev-vdW-DF2": -0.4, "r²SCAN+rVV10": -0.59, "optB88-vdW": -0.53, "RPBE": 1.84, "range": "2.43 eV, 289% of their mean size (0.19 eV without RPBE)", "signs": "differ, but only by RPBE's"}, "clean": {"rev-vdW-DF2": -1.25, "r²SCAN+rVV10": -1.34, "optB88-vdW": -1.27, "RPBE": 0.19}}, "rise_of_the_top_from_the_clean_face_eV": {"rev-vdW-DF2": 0.85, "r²SCAN+rVV10": 0.75, "optB88-vdW": 0.75, "RPBE": 1.66, "range": "0.91 eV, 91% of their mean size (0.10 eV without RPBE)", "signs": "agree"}, "rates": {"about": "By transition-state theory, at kT/h over the highest in free energy of the top and the two sides, with no tunnelling, diffusion or count of equivalent paths. Where two fragments meet, a constant is per site, and is to be multiplied by both coverages. The adsorbate's atoms vibrate harmonically on a rigid slab, with imaginary modes and those under 50 cm⁻¹ raised to that, which understates the entropy of what is loosely bound. They leave out the layer's own vibrations and the entropy of its arrangements. The products apart have no energy here, so no rise to them is counted.", "°C": [200, 300, 400], "forward": {"rev-vdW-DF2_zero_point_change_to_the_top_eV": 0.05, "rev-vdW-DF2_prefactor_over_the_top_at_300_°C_per_s": "3.1e+10", "log10_rate_constant_per_s": {"rev-vdW-DF2": [6.0, 6.7, 7.2], "r²SCAN+rVV10": [7.4, 7.9, 8.3], "optB88-vdW": [5.0, 6.0, 6.6], "RPBE": [-5.9, -3.1, -1.1], "range": [13.3, 11.0, 9.4], "range_without_RPBE": [2.4, 1.9, 1.7]}}, "from_the_gas": {"about": "Of an ideal gas that is trapped at every collision, and then either leaves or takes this step, on 15 sites a nm². It assumes a free way to where the path begins, which may be a ready hole in the layer, so the real chance may be orders of magnitude lower.", "collisions_per_site_and_s_at_10_Pa": [7600.0, 6900.0, 6300.0], "log10_chance_per_collision_if_the_way_in_is_free": {"rev-vdW-DF2": [-4.4, -4.9, -5.3], "r²SCAN+rVV10": [-2.4, -3.3, -3.9], "optB88-vdW": [-3.0, -3.8, -4.3], "RPBE": [-28.3, -24.6, -22.0], "range": [25.9, 21.3, 18.1], "range_without_RPBE": [2.0, 1.6, 1.4]}}}, "in_rev-vdW-DF2": {"apart": {"Al(C2H5)3*": "it lies clear of the slab; Al to a spectator's Cl"}, "along_the_path": {"before": {"eV_against_the_top_on_the_structures_mesh": -0.15, "parting_Al1–C16_Å": 2.14, "bonded": "Al to 2 Al and 1 Sc; C to 1 Sc; H to 1 Sc; C to 1 Al"}, "top": {"eV_against_the_top_on_the_structures_mesh": 0.0, "parting_Al1–C16_Å": 2.81, "bonded": "Al to 1 Al and 1 Sc; C to 1 Sc; H to 1 Sc; C to 1 Al"}, "after": {"eV_against_the_top_on_the_structures_mesh": -0.11, "parting_Al1–C16_Å": 3.3, "bonded": "Al to 2 Al and 1 Sc; C to 1 Sc; H to 1 Sc; C to 1 Al; Al to a spectator's Cl"}}, "at_the_top": {"bonds_to_the_slab_Å": {"Al1–Al(s)": [2.74], "Al1–Sc(s)": [2.91], "C9–Sc(s)": [2.75], "H10–Sc(s)": [2.25], "C16–Al(s)": [2.08]}, "own_bonds_Å": {"Al1–C2": 1.99, "C2–C5": 1.53, "Al1–C9": 2.02, "C9–C12": 1.54, "Al1–H17": 1.99, "C16–C19": 1.53}, "bader_charge_e": -0.45, "bader_charges_e": {"Al1": 1.61, "C2": -0.65, "C5": 0.04, "C9": -0.71, "C12": 0.03, "C16": -0.6, "C19": 0.03}, "work_function_eV": {"the_layer_alone": 4.94, "with_it": 4.57}, "wavenumbers_cm-1": "67i 63 77 101 106 132 137 150 163 192 197 203 225 233 261 273 282 331 382 486 511 545 600 611 891 903 921 946 949 956 972 987 990 1168 1175 1187 1197 1222 1223 1347 1353 1357 1360 1366 1395 1436 1441 1445 1446 1452 1458 2721 2848 2885 2928 2928 2942 2945 2973 2980 2983 3000 3002 3004 3024 3040", "to_the_nearest_spectators_Å": ["H18–Cl(l) 2.48", "H22–Cl(l) 2.59", "H20–Cl(l) 2.88"], "structure_Å": "Al1 0.00 0.00 2.33; C2 1.08 0.17 3.99; H3 1.44 1.22 4.01; H4 1.98 -0.45 3.87; C5 0.39 -0.16 5.32; H6 1.08 -0.01 6.17; H7 -0.48 0.49 5.50; H8 0.04 -1.20 5.37; C9 -1.98 0.32 2.59; H10 -2.70 0.51 1.76; H11 -1.89 1.34 3.02; C12 -2.69 -0.61 3.59; H13 -3.02 -1.54 3.11; H14 -3.58 -0.13 4.01; H15 -2.04 -0.89 4.44; C16 -0.35 -2.78 2.59; H17 -0.39 -1.79 3.11; H18 -1.40 -3.10 2.67; C19 0.53 -3.65 3.48; H20 1.58 -3.33 3.46; H21 0.19 -3.61 4.53; H22 0.49 -4.70 3.18; Sc(s) -1.60 -0.13 -0.10; Al(s) 1.16 -0.21 -0.14; Al(s) -0.16 -2.68 0.52; Cl(l) -2.56 -5.18 1.95; Cl(l) 0.57 -6.91 1.82; Cl(l) 3.18 -5.11 1.86"}}, "notes": ["Al(C2H5)3* is bound differently on the clean face (Al to 2 Al and 1 Sc; C to 1 Sc; H to 1 Sc), so the two faces' values are of unlike states.", "In RPBE the reactant lies above the free molecule at this structure, so barriers and rates from that state mean little there."], "doubts": ["The barrier to getting through the layer from the gas has no estimate here, and may be what limits this step."], "run_times": ["a search for a fragment's layers with the learned potential PET-MAD (80 atoms): 886 s on 16 vCPUs (AMD EPYC).", "anneals by molecular dynamics, and relaxations with a learned potential, and not DFT (72 atoms): 83 s on one shared H100.", "relaxations with a learned potential, and not DFT (72 atoms): 1 s on one shared H100.", "rev-vdW-DF2 relaxation of a slab in our DFT code, 5 runs (72 atoms): 46 to 74 s each on 16 vCPUs (AMD EPYC).", "rev-vdW-DF2 single point on a slab in our DFT code, with a search for lower electronic states, 4 runs (72 to 94 atoms): 20 to 391 s each on 16 vCPUs (AMD EPYC, Intel Xeon).", "a search for a fragment's poses with the learned potential PET-MAD (86 atoms): 1,544 s on 16 vCPUs (AMD EPYC).", "a search for a step's saddles with the learned potential PET-MAD, 2 runs (86 to 94 atoms): 1,834 to 2,544 s each on 16 vCPUs (AMD EPYC, Intel Xeon).", "a search for a fragment's poses among spectators with the learned potential PET-MAD (94 atoms): 789 s on 16 vCPUs (Intel Xeon).", "rev-vdW-DF2 search for a saddle and its ends in our DFT code, with the learned potential PET-MAD choosing the steps (94 atoms): 667 s on 16 vCPUs (Intel Xeon).", "r²SCAN+rVV10 single point on a slab in our DFT code, with a search for lower electronic states, 2 runs (72 to 94 atoms): 87 to 118 s each on 16 vCPUs (AMD EPYC, Intel Xeon).", "optB88-vdW single point on a slab in our DFT code, with a search for lower electronic states, 2 runs (72 to 94 atoms): 49 to 97 s each on 16 vCPUs (Intel Xeon).", "RPBE single point on a slab in our DFT code, with a search for lower electronic states, 2 runs (72 to 94 atoms): 25 to 36 s each on 16 vCPUs (AMD EPYC).", "rev-vdW-DF2 force constants of an adsorbate by finite differences in our DFT code, 4 runs (94 atoms): 548 to 905 s each on 16 vCPUs (AMD EPYC, Intel Xeon)."]}